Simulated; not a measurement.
{"series": "Core levels after adsorption of Hf(NEtMe)4 on fluorinated crystalline oxides", "what_changes": "the oxide", "about": "These values are gathered from the members' own records, and the series may have further members that aren't given here. A pair of members is compared in the methods that have both. The methods disagree on it if two put it in opposite orders, each by more than any stated margin, and it's otherwise too close to tell if one is within that margin. Signs are counted likewise. A percentage is null where the mean size is within the margin. Agreement between methods doesn't show that they're right.", "quantities": [{"quantity": "Hf 4f7/2 binding energy from the clean face's vacuum level, in eV", "methods_and_checks": ["Plane-wave PAW DFT in VASP 6.6.1, as the difference of total energies with and without a core hole, corrected on a surface for the hole's periodic images. Each functional takes the same structure, which r²SCAN+rVV10 in our DFT code relaxed, mostly from a learned potential's proposal. Each element's binding energies are tied to one measured line, so the functionals' agreement on their size shows little, and it's their changes between members that test them. The runs have a frozen core, and on our test molecules r²SCAN's 2p shifts of Al, Si, P and S were on average 6 to 7% larger than all-electron PySCF's, by up to 0.6 eV, and some metals' were off by as large a share or more. A small shift whose initial- and final-state parts nearly cancel can be off by a larger one. A member with unlike atoms of an element gives the sort that its note names. Unless the quantity names an element, that atom can be of another element from one member to the next, as the one that binds comes first. Outside metals each face has its own zero, its vacuum level, so a change of binding energy between faces includes that of their potentials, and spectra wouldn't show it as it stands. Members can differ in their site and coverage, and their own records have the known errors."], "members": [{"member": "α-cristobalite SiO₂(101) with 4.9 F per nm²", "note": "4f7/2 of Hf in Hf(NEtMe)4, bonded to 4 N, and to F of the surface; its sort is unchecked against measurements", "r²SCAN": 21.32, "HSE06": 21.34, "PBEsol": 20.98}, {"member": "fluorinated monoclinic HfO₂(-111), with 18.3 F per nm²", "note": "4f7/2 of Hf in Hf(NEtMe)4, bonded to 4 N, and to F of the surface; its own record has a doubt; its sort is unchecked against measurements", "r²SCAN": 21.61, "HSE06": 21.65, "PBEsol": 21.26}], "agreement": {"margin": 0.1, "all methods": {"on_each_member's_sign": {"agree": 2, "disagree": 0}, "on_each_pair's_order": {"agree": 1, "disagree": 0}}, "HSE06 against r²SCAN": {"on_each_member's_sign": {"agree": 2, "disagree": 0}, "on_each_pair's_order": {"agree": 1, "disagree": 0}, "mean_difference": 0.03, "mean_absolute_difference_as_percent_of_the_mean_size": 0.1, "mean_absolute_difference_in_changes_between_members_as_percent_of_their_mean_size": 6.9}, "PBEsol against r²SCAN": {"on_each_member's_sign": {"agree": 2, "disagree": 0}, "on_each_pair's_order": {"agree": 1, "disagree": 0}, "mean_difference": -0.345, "mean_absolute_difference_as_percent_of_the_mean_size": 1.6, "mean_absolute_difference_in_changes_between_members_as_percent_of_their_mean_size": 3.4}}}, {"quantity": "shift from free Hf(NEtMe)4's Hf bonded to 4 N, in eV", "methods_and_checks": ["Plane-wave PAW DFT in VASP 6.6.1, as the difference of total energies with and without a core hole, corrected on a surface for the hole's periodic images. Each functional takes the same structure, which r²SCAN+rVV10 in our DFT code relaxed, mostly from a learned potential's proposal. Each element's binding energies are tied to one measured line, so the functionals' agreement on their size shows little, and it's their changes between members that test them. The runs have a frozen core, and on our test molecules r²SCAN's 2p shifts of Al, Si, P and S were on average 6 to 7% larger than all-electron PySCF's, by up to 0.6 eV, and some metals' were off by as large a share or more. A small shift whose initial- and final-state parts nearly cancel can be off by a larger one. A member with unlike atoms of an element gives the sort that its note names. Unless the quantity names an element, that atom can be of another element from one member to the next, as the one that binds comes first. Outside metals each face has its own zero, its vacuum level, so a change of binding energy between faces includes that of their potentials, and spectra wouldn't show it as it stands. Members can differ in their site and coverage, and their own records have the known errors."], "members": [{"member": "α-cristobalite SiO₂(101) with 4.9 F per nm²", "note": "4f7/2 of Hf in Hf(NEtMe)4, bonded to 4 N, and to F of the surface; counted from free Hf(NEtMe)4's Hf bonded to 4 N; its sort is unchecked against measurements", "r²SCAN": 1.18, "HSE06": 1.21, "PBEsol": 1.12}, {"member": "fluorinated monoclinic HfO₂(-111), with 18.3 F per nm²", "note": "4f7/2 of Hf in Hf(NEtMe)4, bonded to 4 N, and to F of the surface; counted from free Hf(NEtMe)4's Hf bonded to 4 N; its own record has a doubt; its sort is unchecked against measurements", "r²SCAN": 1.47, "HSE06": 1.52, "PBEsol": 1.4}], "agreement": {"margin": 0.1, "all methods": {"on_each_member's_sign": {"agree": 2, "disagree": 0}, "on_each_pair's_order": {"agree": 1, "disagree": 0}}, "HSE06 against r²SCAN": {"on_each_member's_sign": {"agree": 2, "disagree": 0}, "on_each_pair's_order": {"agree": 1, "disagree": 0}, "mean_difference": 0.04, "mean_absolute_difference_as_percent_of_the_mean_size": 3.0, "mean_absolute_difference_in_changes_between_members_as_percent_of_their_mean_size": 6.9}, "PBEsol against r²SCAN": {"on_each_member's_sign": {"agree": 2, "disagree": 0}, "on_each_pair's_order": {"agree": 1, "disagree": 0}, "mean_difference": -0.065, "mean_absolute_difference_as_percent_of_the_mean_size": 4.9, "mean_absolute_difference_in_changes_between_members_as_percent_of_their_mean_size": 3.4}}}, {"quantity": "N 1s binding energy from the clean face's vacuum level, in eV", "methods_and_checks": ["Plane-wave PAW DFT in VASP 6.6.1, as the difference of total energies with and without a core hole, corrected on a surface for the hole's periodic images. Each functional takes the same structure, which r²SCAN+rVV10 in our DFT code relaxed, mostly from a learned potential's proposal. Each element's binding energies are tied to one measured line, so the functionals' agreement on their size shows little, and it's their changes between members that test them. The runs have a frozen core, and on our test molecules r²SCAN's 2p shifts of Al, Si, P and S were on average 6 to 7% larger than all-electron PySCF's, by up to 0.6 eV, and some metals' were off by as large a share or more. A small shift whose initial- and final-state parts nearly cancel can be off by a larger one. A member with unlike atoms of an element gives the sort that its note names. Unless the quantity names an element, that atom can be of another element from one member to the next, as the one that binds comes first. Outside metals each face has its own zero, its vacuum level, so a change of binding energy between faces includes that of their potentials, and spectra wouldn't show it as it stands. Members can differ in their site and coverage, and their own records have the known errors."], "members": [{"member": "α-cristobalite SiO₂(101) with 4.9 F per nm²", "note": "1s of N in Hf(NEtMe)4, bonded to 2 C and Hf, and to Si of the surface; its sort is unchecked against measurements", "r²SCAN": 405.0, "HSE06": 405.14, "PBEsol": 405.1}, {"member": "fluorinated monoclinic HfO₂(-111), with 18.3 F per nm²", "note": "1s of N in Hf(NEtMe)4, bonded to 2 C and Hf, and to Hf of the surface; its own record has a doubt; its sort is unchecked against measurements", "r²SCAN": 405.08, "HSE06": 405.23, "PBEsol": 405.15}], "agreement": {"margin": 0.1, "all methods": {"on_each_member's_sign": {"agree": 2, "disagree": 0}, "on_each_pair's_order": {"agree": 0, "disagree": 0, "too_close_to_tell": 1}}, "HSE06 against r²SCAN": {"on_each_member's_sign": {"agree": 2, "disagree": 0}, "on_each_pair's_order": {"agree": 0, "disagree": 0, "too_close_to_tell": 1}, "mean_difference": 0.145, "mean_absolute_difference_as_percent_of_the_mean_size": 0.0, "mean_absolute_difference_in_changes_between_members_as_percent_of_their_mean_size": null}, "PBEsol against r²SCAN": {"on_each_member's_sign": {"agree": 2, "disagree": 0}, "on_each_pair's_order": {"agree": 0, "disagree": 0, "too_close_to_tell": 1}, "mean_difference": 0.085, "mean_absolute_difference_as_percent_of_the_mean_size": 0.0, "mean_absolute_difference_in_changes_between_members_as_percent_of_their_mean_size": null}}}, {"quantity": "shift from free Hf(NEtMe)4's N bonded to 2 C and Hf, in eV", "methods_and_checks": ["Plane-wave PAW DFT in VASP 6.6.1, as the difference of total energies with and without a core hole, corrected on a surface for the hole's periodic images. Each functional takes the same structure, which r²SCAN+rVV10 in our DFT code relaxed, mostly from a learned potential's proposal. Each element's binding energies are tied to one measured line, so the functionals' agreement on their size shows little, and it's their changes between members that test them. The runs have a frozen core, and on our test molecules r²SCAN's 2p shifts of Al, Si, P and S were on average 6 to 7% larger than all-electron PySCF's, by up to 0.6 eV, and some metals' were off by as large a share or more. A small shift whose initial- and final-state parts nearly cancel can be off by a larger one. A member with unlike atoms of an element gives the sort that its note names. Unless the quantity names an element, that atom can be of another element from one member to the next, as the one that binds comes first. Outside metals each face has its own zero, its vacuum level, so a change of binding energy between faces includes that of their potentials, and spectra wouldn't show it as it stands. Members can differ in their site and coverage, and their own records have the known errors."], "members": [{"member": "α-cristobalite SiO₂(101) with 4.9 F per nm²", "note": "1s of N in Hf(NEtMe)4, bonded to 2 C and Hf, and to Si of the surface; counted from free Hf(NEtMe)4's N bonded to 2 C and Hf; its sort is unchecked against measurements", "r²SCAN": 2.22, "HSE06": 2.3, "PBEsol": 2.14}, {"member": "fluorinated monoclinic HfO₂(-111), with 18.3 F per nm²", "note": "1s of N in Hf(NEtMe)4, bonded to 2 C and Hf, and to Hf of the surface; counted from free Hf(NEtMe)4's N bonded to 2 C and Hf; its own record has a doubt; its sort is unchecked against measurements", "r²SCAN": 2.31, "HSE06": 2.4, "PBEsol": 2.19}], "agreement": {"margin": 0.1, "all methods": {"on_each_member's_sign": {"agree": 2, "disagree": 0}, "on_each_pair's_order": {"agree": 0, "disagree": 0, "too_close_to_tell": 1}}, "HSE06 against r²SCAN": {"on_each_member's_sign": {"agree": 2, "disagree": 0}, "on_each_pair's_order": {"agree": 0, "disagree": 0, "too_close_to_tell": 1}, "mean_difference": 0.085, "mean_absolute_difference_as_percent_of_the_mean_size": 3.8, "mean_absolute_difference_in_changes_between_members_as_percent_of_their_mean_size": null}, "PBEsol against r²SCAN": {"on_each_member's_sign": {"agree": 2, "disagree": 0}, "on_each_pair's_order": {"agree": 0, "disagree": 0, "too_close_to_tell": 1}, "mean_difference": -0.1, "mean_absolute_difference_as_percent_of_the_mean_size": 4.4, "mean_absolute_difference_in_changes_between_members_as_percent_of_their_mean_size": null}}}, {"quantity": "C 1s binding energy from the clean face's vacuum level, in eV", "methods_and_checks": ["Plane-wave PAW DFT in VASP 6.6.1, as the difference of total energies with and without a core hole, corrected on a surface for the hole's periodic images. Each functional takes the same structure, which r²SCAN+rVV10 in our DFT code relaxed, mostly from a learned potential's proposal. Each element's binding energies are tied to one measured line, so the functionals' agreement on their size shows little, and it's their changes between members that test them. The runs have a frozen core, and on our test molecules r²SCAN's 2p shifts of Al, Si, P and S were on average 6 to 7% larger than all-electron PySCF's, by up to 0.6 eV, and some metals' were off by as large a share or more. A small shift whose initial- and final-state parts nearly cancel can be off by a larger one. A member with unlike atoms of an element gives the sort that its note names. Unless the quantity names an element, that atom can be of another element from one member to the next, as the one that binds comes first. Outside metals each face has its own zero, its vacuum level, so a change of binding energy between faces includes that of their potentials, and spectra wouldn't show it as it stands. Members can differ in their site and coverage, and their own records have the known errors."], "members": [{"member": "α-cristobalite SiO₂(101) with 4.9 F per nm²", "note": "1s of C in Hf(NEtMe)4, bonded to 3 H and N; the mean of 3 at 291.18 and 1 at 291.60 in r²SCAN; its sort is unchecked against measurements", "r²SCAN": 291.28, "HSE06": 291.32, "PBEsol": 291.21}, {"member": "fluorinated monoclinic HfO₂(-111), with 18.3 F per nm²", "note": "1s of C in Hf(NEtMe)4, bonded to 3 H and N; the mean of 2 at 291.16 and 2 at 291.94 in r²SCAN; its own record has a doubt; its sort is unchecked against measurements", "r²SCAN": 291.55, "HSE06": 291.61, "PBEsol": 291.49}], "agreement": {"margin": 0.1, "all methods": {"on_each_member's_sign": {"agree": 2, "disagree": 0}, "on_each_pair's_order": {"agree": 1, "disagree": 0}}, "HSE06 against r²SCAN": {"on_each_member's_sign": {"agree": 2, "disagree": 0}, "on_each_pair's_order": {"agree": 1, "disagree": 0}, "mean_difference": 0.05, "mean_absolute_difference_as_percent_of_the_mean_size": 0.0, "mean_absolute_difference_in_changes_between_members_as_percent_of_their_mean_size": 7.4}, "PBEsol against r²SCAN": {"on_each_member's_sign": {"agree": 2, "disagree": 0}, "on_each_pair's_order": {"agree": 1, "disagree": 0}, "mean_difference": -0.065, "mean_absolute_difference_as_percent_of_the_mean_size": 0.0, "mean_absolute_difference_in_changes_between_members_as_percent_of_their_mean_size": 3.7}}}, {"quantity": "shift from free Hf(NEtMe)4's C bonded to 3 H and N, in eV", "methods_and_checks": ["Plane-wave PAW DFT in VASP 6.6.1, as the difference of total energies with and without a core hole, corrected on a surface for the hole's periodic images. Each functional takes the same structure, which r²SCAN+rVV10 in our DFT code relaxed, mostly from a learned potential's proposal. Each element's binding energies are tied to one measured line, so the functionals' agreement on their size shows little, and it's their changes between members that test them. The runs have a frozen core, and on our test molecules r²SCAN's 2p shifts of Al, Si, P and S were on average 6 to 7% larger than all-electron PySCF's, by up to 0.6 eV, and some metals' were off by as large a share or more. A small shift whose initial- and final-state parts nearly cancel can be off by a larger one. A member with unlike atoms of an element gives the sort that its note names. Unless the quantity names an element, that atom can be of another element from one member to the next, as the one that binds comes first. Outside metals each face has its own zero, its vacuum level, so a change of binding energy between faces includes that of their potentials, and spectra wouldn't show it as it stands. Members can differ in their site and coverage, and their own records have the known errors."], "members": [{"member": "α-cristobalite SiO₂(101) with 4.9 F per nm²", "note": "1s of C in Hf(NEtMe)4, bonded to 3 H and N; the mean of 3 at 0.39 and 1 at 0.82 in r²SCAN; counted from free Hf(NEtMe)4's C bonded to 3 H and N (the mean of 4 such atoms, at 290.79 eV in r²SCAN, which lie from 290.73 to 290.92); its sort is unchecked against measurements", "r²SCAN": 0.5, "HSE06": 0.51, "PBEsol": 0.45}, {"member": "fluorinated monoclinic HfO₂(-111), with 18.3 F per nm²", "note": "1s of C in Hf(NEtMe)4, bonded to 3 H and N; the mean of 2 at 0.37 and 2 at 1.15 in r²SCAN; counted from free Hf(NEtMe)4's C bonded to 3 H and N (the mean of 4 such atoms, at 290.79 eV in r²SCAN, which lie from 290.73 to 290.92); its own record has a doubt; its sort is unchecked against measurements", "r²SCAN": 0.76, "HSE06": 0.8, "PBEsol": 0.72}], "agreement": {"margin": 0.1, "all methods": {"on_each_member's_sign": {"agree": 2, "disagree": 0}, "on_each_pair's_order": {"agree": 1, "disagree": 0}}, "HSE06 against r²SCAN": {"on_each_member's_sign": {"agree": 2, "disagree": 0}, "on_each_pair's_order": {"agree": 1, "disagree": 0}, "mean_difference": 0.025, "mean_absolute_difference_as_percent_of_the_mean_size": 4.0, "mean_absolute_difference_in_changes_between_members_as_percent_of_their_mean_size": 11.5}, "PBEsol against r²SCAN": {"on_each_member's_sign": {"agree": 2, "disagree": 0}, "on_each_pair's_order": {"agree": 1, "disagree": 0}, "mean_difference": -0.045, "mean_absolute_difference_as_percent_of_the_mean_size": 7.1, "mean_absolute_difference_in_changes_between_members_as_percent_of_their_mean_size": 3.8}}}, {"quantity": "shift from free Hf(NEtMe)4's C bonded to 2 H, N and C, in eV", "methods_and_checks": ["Plane-wave PAW DFT in VASP 6.6.1, as the difference of total energies with and without a core hole, corrected on a surface for the hole's periodic images. Each functional takes the same structure, which r²SCAN+rVV10 in our DFT code relaxed, mostly from a learned potential's proposal. Each element's binding energies are tied to one measured line, so the functionals' agreement on their size shows little, and it's their changes between members that test them. The runs have a frozen core, and on our test molecules r²SCAN's 2p shifts of Al, Si, P and S were on average 6 to 7% larger than all-electron PySCF's, by up to 0.6 eV, and some metals' were off by as large a share or more. A small shift whose initial- and final-state parts nearly cancel can be off by a larger one. A member with unlike atoms of an element gives the sort that its note names. Unless the quantity names an element, that atom can be of another element from one member to the next, as the one that binds comes first. Outside metals each face has its own zero, its vacuum level, so a change of binding energy between faces includes that of their potentials, and spectra wouldn't show it as it stands. Members can differ in their site and coverage, and their own records have the known errors."], "members": [{"member": "α-cristobalite SiO₂(101) with 4.9 F per nm²", "note": "1s of C in Hf(NEtMe)4, bonded to 2 H, N and C; the mean of 3 at 0.52 and 1 at 1.06 in r²SCAN; counted from free Hf(NEtMe)4's C bonded to 2 H, N and C; its sort is unchecked against measurements", "r²SCAN": 0.65, "HSE06": 0.66, "PBEsol": 0.61}, {"member": "fluorinated monoclinic HfO₂(-111), with 18.3 F per nm²", "note": "1s of C in Hf(NEtMe)4, bonded to 2 H, N and C; the mean of 3 at 0.84 and 1 at 1.60 in r²SCAN; counted from free Hf(NEtMe)4's C bonded to 2 H, N and C; its own record has a doubt; its sort is unchecked against measurements", "r²SCAN": 1.03, "HSE06": 1.06, "PBEsol": 0.97}], "agreement": {"margin": 0.1, "all methods": {"on_each_member's_sign": {"agree": 2, "disagree": 0}, "on_each_pair's_order": {"agree": 1, "disagree": 0}}, "HSE06 against r²SCAN": {"on_each_member's_sign": {"agree": 2, "disagree": 0}, "on_each_pair's_order": {"agree": 1, "disagree": 0}, "mean_difference": 0.02, "mean_absolute_difference_as_percent_of_the_mean_size": 2.4, "mean_absolute_difference_in_changes_between_members_as_percent_of_their_mean_size": 5.3}, "PBEsol against r²SCAN": {"on_each_member's_sign": {"agree": 2, "disagree": 0}, "on_each_pair's_order": {"agree": 1, "disagree": 0}, "mean_difference": -0.05, "mean_absolute_difference_as_percent_of_the_mean_size": 6.0, "mean_absolute_difference_in_changes_between_members_as_percent_of_their_mean_size": 5.3}}}, {"quantity": "shift from free Hf(NEtMe)4's C bonded to 3 H and C, in eV", "methods_and_checks": ["Plane-wave PAW DFT in VASP 6.6.1, as the difference of total energies with and without a core hole, corrected on a surface for the hole's periodic images. Each functional takes the same structure, which r²SCAN+rVV10 in our DFT code relaxed, mostly from a learned potential's proposal. Each element's binding energies are tied to one measured line, so the functionals' agreement on their size shows little, and it's their changes between members that test them. The runs have a frozen core, and on our test molecules r²SCAN's 2p shifts of Al, Si, P and S were on average 6 to 7% larger than all-electron PySCF's, by up to 0.6 eV, and some metals' were off by as large a share or more. A small shift whose initial- and final-state parts nearly cancel can be off by a larger one. A member with unlike atoms of an element gives the sort that its note names. Unless the quantity names an element, that atom can be of another element from one member to the next, as the one that binds comes first. Outside metals each face has its own zero, its vacuum level, so a change of binding energy between faces includes that of their potentials, and spectra wouldn't show it as it stands. Members can differ in their site and coverage, and their own records have the known errors."], "members": [{"member": "α-cristobalite SiO₂(101) with 4.9 F per nm²", "note": "1s of C in Hf(NEtMe)4, bonded to 3 H and C; the mean of 3 at 0.52 and 1 at 0.96 in r²SCAN; counted from free Hf(NEtMe)4's C bonded to 3 H and C; its sort is unchecked against measurements", "r²SCAN": 0.63, "HSE06": 0.63, "PBEsol": 0.6}, {"member": "fluorinated monoclinic HfO₂(-111), with 18.3 F per nm²", "note": "1s of C in Hf(NEtMe)4, bonded to 3 H and C; the mean of 3 at 0.84 and 1 at 1.67 in r²SCAN; counted from free Hf(NEtMe)4's C bonded to 3 H and C; its own record has a doubt; its sort is unchecked against measurements", "r²SCAN": 1.05, "HSE06": 1.09, "PBEsol": 1.01}], "agreement": {"margin": 0.1, "all methods": {"on_each_member's_sign": {"agree": 2, "disagree": 0}, "on_each_pair's_order": {"agree": 1, "disagree": 0}}, "HSE06 against r²SCAN": {"on_each_member's_sign": {"agree": 2, "disagree": 0}, "on_each_pair's_order": {"agree": 1, "disagree": 0}, "mean_difference": 0.02, "mean_absolute_difference_as_percent_of_the_mean_size": 2.4, "mean_absolute_difference_in_changes_between_members_as_percent_of_their_mean_size": 9.5}, "PBEsol against r²SCAN": {"on_each_member's_sign": {"agree": 2, "disagree": 0}, "on_each_pair's_order": {"agree": 1, "disagree": 0}, "mean_difference": -0.035, "mean_absolute_difference_as_percent_of_the_mean_size": 4.2, "mean_absolute_difference_in_changes_between_members_as_percent_of_their_mean_size": 2.4}}}, {"quantity": "shift from the substrate's own line, of a surface atom that the species has changed, in eV", "methods_and_checks": ["Plane-wave PAW DFT in VASP 6.6.1, as the difference of total energies with and without a core hole, corrected on a surface for the hole's periodic images. Each functional takes the same structure, which r²SCAN+rVV10 in our DFT code relaxed, mostly from a learned potential's proposal. Each element's binding energies are tied to one measured line, so the functionals' agreement on their size shows little, and it's their changes between members that test them. The runs have a frozen core, and on our test molecules r²SCAN's 2p shifts of Al, Si, P and S were on average 6 to 7% larger than all-electron PySCF's, by up to 0.6 eV, and some metals' were off by as large a share or more. A small shift whose initial- and final-state parts nearly cancel can be off by a larger one. A member with unlike atoms of an element gives the sort that its note names. Unless the quantity names an element, that atom can be of another element from one member to the next, as the one that binds comes first. Outside metals each face has its own zero, its vacuum level, so a change of binding energy between faces includes that of their potentials, and spectra wouldn't show it as it stands. Members can differ in their site and coverage, and their own records have the known errors."], "members": [{"member": "α-cristobalite SiO₂(101) with 4.9 F per nm²", "note": "2p3/2 of surface Si bonded to 3 O and F, and to N of the species; its sort is unchecked against measurements", "r²SCAN": -0.46, "HSE06": -0.42, "PBEsol": -0.49}, {"member": "fluorinated monoclinic HfO₂(-111), with 18.3 F per nm²", "note": "4f7/2 of surface Hf bonded to 4 F and O, and to N of the species; its own record has a doubt; its sort is unchecked against measurements. Its energy was slow to settle, probably as electrons drifted into a level that the hole pulls down, so every functional's value may include some or all of that transfer.", "HSE06": 0.46, "PBEsol": 0.4}]}]}